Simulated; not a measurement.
{"formula": "EuPdCuP2", "space_group": "I-4m2", "property": "magnetic ground state among collinear orders", "method": {"name": "r²SCAN", "program": "dft", "known_error": "On compounds whose moments are Eu's in our tests, it told rightly whether a magnet has a net moment or is an antiferromagnet in 40 of 65, gave a net moment to 25 of the 51 antiferromagnets, and gave moments to all 6 that have no magnetic order. Its competing phases and elements may have used any of our builds. Put on one zero, their energies agreed within 0.13 meV per atom in nine of ten, but about one magnetic run in fifty ended in another state."}, "notes": ["The moments are spins alone, and a site's is that within a sphere whose radius is about 0.4 of its atom's shortest bond.", "The polarisation is averaged over about 0.1 eV.", "Eu's filled 4f levels lie too high, and can add states of one spin at the Fermi level, so the polarisation may be far too large.", "r²SCAN puts Eu's filled 4f levels too high, which narrows the gap of a compound of divalent Eu or closes it, and its volume can be 5% too small.", "r²SCAN can choose the wrong magnetic order in a metal."], "caution": "Some of these results are doubtful; see the notes after them.", "values": {"magnetic_order": "ferromagnetic", "kind_of_order_is_decided_in_this_method": false, "net_moment_μB_per_formula_unit": 6.78, "magnetisation_T": 0.96, "site_moments_μB": {"Eu": 6.72, "Pd": -0.04}, "spin_polarisation_at_fermi_level_percent": 47, "list_of_orders": [{"order": "spins opposed in none of the Eu–Eu pairs at 4.08 Å and all at 5.74 Å", "energy_meV_per_magnetic_atom": -1.7}, {"order": "parallel spins", "energy_meV_per_magnetic_atom": 0}, {"order": "spins opposed in half of the Eu–Eu pairs at 4.08 Å and half at 5.74 Å", "energy_meV_per_magnetic_atom": 2.3}, {"order": "spins opposed in all of the Eu–Eu pairs at 4.08 Å and half at 5.74 Å", "energy_meV_per_magnetic_atom": 6.0}]}, "structure": {"cell": {"a": 4.082, "c": 9.917}, "sites": [["Eu", "2a", 0, 0, 0], ["Pd", "2c", 0, 0.5, 0.25], ["Cu", "2d", 0, 0.5, 0.75], ["P", "4e", 0, 0, 0.3856]], "relaxed_in": "r²SCAN", "starting_structure": "a calculated one from the Open Quantum Materials Database"}, "ground_state": {"method": "r²SCAN", "program": "dft", "energy_above_hull_meV_per_atom": 0}, "notes_on_the_results": {"notes": ["By their coarse meshes of k-points, the list's energies can be several meV off.", "The magnetic order is undecided, since the lowest states are too close to rank with confidence. One of them has opposed spins and no net moment, and the values are for another.", "This is the lowest state found from four collinear starts. The list's distances and energies, per Eu, are from rougher runs with fewer k-points, on the structure relaxed from parallel spins. With the full k-points, and relaxed only where that promised a gain, the best other state lies 2.6 meV per Eu higher."]}}